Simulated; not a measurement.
{"formula": "TiSnO4", "space_group": "Cm", "property": "point defect", "of": {"defect": "interstitial H"}, "method": {"name": "HSE06 supercell at one k-point, with the atoms held where r²SCAN left them after a search in PBEsol, and corrected for its size", "program": "VASP 6.6.1, with our DFT code for the band gap and the permittivities, and pydefect 0.10.1 for the correction"}, "notes": ["Charges from +1 to −1 were calculated, in a supercell of 90 atoms whose images lie 9.9 Å apart. There, at one mean-value k-point, away from Γ, VASP relaxed ten defect structures with PBEsol, and then, with r²SCAN, the best at each charge that the defect held. A relaxation stops, often at its first step in the second functional, once it is predicted to gain under 4 meV more in the first or 8 meV in the second, and that gain is counted. One that runs out of steps may have up to 50 meV left. The size correction (after Kumagai and Oba) uses a static permittivity of 19 to 59 by axis.", "Only its likeliest places were calculated, so a lower one may have been missed. Only the nearest neighbours are listed, so longer bonds may be left out.", "In such a compound of Ti, HSE06's gap may be too wide as well as too narrow, and the levels' depths err with it.", "The remaining notes are on the crystal's structure and ground state.", "The gap in r²SCAN is typically 20 to 30% too narrow, by our tests."], "structure": {"cell": {"a": 9.078, "b": 6.603, "c": 7.346, "beta": 112.33}, "sites": [["Ti", "2a", 0, 0, 0], ["Ti", "2a", 0.02, 0, 0.5073], ["Ti", "2a", 0.3414, 0, 0.8175], ["Sn", "2a", 0.343, 0, 0.317], ["Sn", "2a", 0.6761, 0, 0.1499], ["Sn", "2a", 0.6811, 0, 0.6532], ["O", "2a", 0.1153, 0, 0.7772], ["O", "2a", 0.2446, 0, 0.5303], ["O", "2a", 0.4383, 0, 0.1052], ["O", "2a", 0.5667, 0, 0.8463], ["O", "2a", 0.7909, 0, 0.4534], ["O", "2a", 0.9136, 0, 0.1893], ["O", "4b", 0.0144, 0.297, 0.4802], ["O", "4b", 0.1692, 0.1922, 0.1442], ["O", "4b", 0.351, 0.3019, 0.829]], "relaxed_in": "r²SCAN", "starting_structure": "a calculated one from the Materials Project"}, "values": {"host_band_gap_eV": 3.67, "stable_charges": [1, 0], "further_charges_may_be_stable": true, "transition_levels": [{"charges": "+1/0", "above_valence_band_eV": 3.14, "below_conduction_band_eV": 0.53}]}, "ground_state": {"method": "r²SCAN", "program": "our DFT code", "energy_above_hull_meV_per_atom": 34, "magnetic_order": "none"}, "notes_on_the_results": {"notes": ["VASP then ran HSE06 on two of the defect's structures and on the perfect cell, with the atoms held. Those are the states that were stable in r²SCAN or might become so, and the hybrid hasn't tested any other charge. The valence-band top is the perfect cell's highest level, moved by r²SCAN's step from its k-point to the true top, and the gap of 3.7 eV is HSE06's by our DFT code. These values leave out spin–orbit coupling, which hardly changes the ground state's gap.", "As the Fermi level rises through the gap, the defect's charge goes from +1 to 0. (+1/0) lies 3.14 eV above the valence-band top and 0.53 eV below the conduction-band bottom. No negative state was found to be stable in the gap (but no starting structure put a second electron into the first one's distortion).", "Counting from the valence-band top, the study from r²SCAN's energies, in the same gap, has (+1/0) at 3.17 eV. That study's energy at a charge of 0 isn't plain r²SCAN's, whose self-interaction tends to spread a carrier. The trapped electron's energy is taken from its orbital, as calculated in the same structure without that carrier.", "At a charge of +1, it has 1 O at 0.98 Å. At a charge of 0, with one unpaired electron and 84% of the atoms' spin on one Ti, it has 1 O at 0.98 Å.", "With self-interaction taken out, the study in r²SCAN traps an electron 0.50 eV from the conduction-band bottom, at a charge of 0. Methods can differ by half an eV or more on such a carrier, even on one structure.", "The remaining notes are on the crystal's structure and ground state.", "Another structure of this formula, one from the Materials Project in space group Cmmm, lies 9 meV per atom below the crystal."], "on_the_method": {"known_error": "This sort of defect wasn't checked systematically, but donors' levels deeper than 0.1 eV were 0.3 eV from measured ones on average, and anion vacancies' 0.5 eV."}}, "run_times": {"this_property": ["Our DFT code, r²SCAN single point (18 atoms, 48 k-points): 13 s on 4 vCPUs (AMD EPYC).", "Our DFT code, HSE06 single point (18 atoms, 48 k-points): 56 s on 16 vCPUs (AMD EPYC).", "Our DFT code, r²SCAN single point with band energies (18 atoms, 100 k-points, bands at 4 k-points): 22 s on 4 vCPUs (AMD EPYC).", "Our DFT code, r²SCAN DFPT Γ-point phonons, permittivity and Born charges with their ground state (18 atoms, 75 k-points, further k-points of its own for the field's response): 65 s on 16 vCPUs (AMD EPYC).", "pydefect, finite-size charge corrections, 19 runs: 2 to 4 s each on 4 vCPUs (AMD EPYC), summing to 48 s.", "Its runs, timed or not, include those on the perfect crystal, and the semilocal search for the defect's structures."]}}